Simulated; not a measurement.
{"formula": "Ba2RhIrN2", "space_group": "Pmmm", "property": "orbital make-up of the electronic states", "method": {"name": "r²SCAN, with Löwdin's projections of the states", "program": "our DFT code", "known_error": "In our tests on 61 crystals, our DFT code and VASP agreed within 0.05 eV on a centre and 1 point on a share nine times in ten, but another choice of orbitals often changes a share by 10 to 60% of itself, and typically moves a centre by 0.1 eV, or by 0.3 for an early metal's d and 0.7 for a metal's p."}, "notes": ["Our DFT code projects the states on free atoms' orbitals, made orthogonal by Löwdin's method, and our own script averages over energy, so counts and shares are approximate.", "A shell's centre is the mean energy of the middle 80% of its filled states, over all its element's atoms, and its marks are the means around their 10% and 90% points. Its count includes its share of the bonds, so a formally empty shell has one too.", "What a shell has below the lowest energy that is counted, as in the 2s bands of N, O and F, is left out, so its count can be short.", "Energies are from the Fermi level, and states are counted down to −12 eV, or −17 for Ba 5p. A shell may have gaps between its marks, so its centre is a mean and needn't be a level. Weight in a distant band can pull a mark far out, and the centre too.", "Densities of states are of both spins, and are converged to about 5%, except beside narrow peaks and in dips. Those at the Fermi level are averaged over about 0.1 eV, so beside a steep edge they take in its tail.", "The rest of the states lies in shells that aren't named, such as most elements' outer s, or in no orbital, as between the atoms. Most metals' empty p shells aren't projected on, so their neighbours' counts and shares take in part of that weight.", "The empty d shell of Ba is projected on for the shares, and not for the counts.", "The d shell of Ba is wide enough to take in part of the neighbours' states, so its weight at the Fermi level can be too high.", "These states are calculated without spin–orbit coupling, which would split Ba 5p and Ir 5d."], "caution": "The crystal's structure or ground state is in some doubt; see the notes after the results.", "values": {"filled_shells": {"Ba 5p": {"electrons_per_atom": 6.0, "centre_eV": -12.99, "lower_mark_eV": -13.8, "upper_mark_eV": -12.0}, "Rh 4d": {"electrons_per_atom": 8.0, "centre_eV": -2.21, "lower_mark_eV": -4.9, "upper_mark_eV": -0.9}, "Ir 5d": {"electrons_per_atom": 7.7, "centre_eV": -2.38, "lower_mark_eV": -5.4, "upper_mark_eV": -0.9}, "N 2p": {"electrons_per_atom": 4.2, "centre_eV": -4.15, "lower_mark_eV": -6.5, "upper_mark_eV": -1.5}}, "states_at_the_fermi_level_per_eV_per_atom": 0.35, "mean_states_per_eV_per_atom_in_ranges_from_the_fermi_level": {"−1.5 to 0 eV": 0.63, "−0.3 to 0 eV": 0.35, "0 to 0.3 eV": 0.34, "0 to 1.5 eV": 0.32}, "shares_at_the_fermi_level_percent": {"Rh 4d": 26, "N 2p": 25, "Ir 5d": 21, "Ba 5d": 21, "the rest": 7}, "states_at_the_fermi_level_per_eV_per_atom_of_its_element": {"Ba 5d": 0.22, "Rh 4d": 0.54, "Ir 5d": 0.45, "N 2p": 0.26}}, "structure": {"cell": {"a": 3.768, "b": 3.81, "c": 8.635}, "sites": [["Ba", "2q", 0, 0, 0.2473], ["Rh", "1f", 0.5, 0.5, 0], ["Ir", "1h", 0.5, 0.5, 0.5], ["N", "1b", 0.5, 0, 0], ["N", "1g", 0, 0.5, 0.5]], "relaxed_in": "r²SCAN", "starting_structure": "a calculated one from the Open Quantum Materials Database"}, "ground_state": {"method": "r²SCAN", "program": "our DFT code", "energy_above_hull_meV_per_atom": 61, "magnetic_order": "none"}, "notes_on_the_results": {"notes": ["Within 1.5 eV of the Fermi level the density of states, per eV and atom and averaged over about 0.1 eV, is highest (1.79) at the lower end of that range. Within 1.5 eV of the Fermi level it is lowest (0.28) at +0.65 eV.", "The remaining notes are on the crystal's structure and ground state.", "The crystal lies 61 meV per atom above another structure of this formula, one from our own calculations in space group I4/mmm."]}, "run_times": {"this_property": ["Our DFT code, r²SCAN single point with density of states, 2 runs (6 atoms, 360 k-points, 2,312-point k-mesh for the density of states): 16 to 18 s each on 16 vCPUs (AMD EPYC).", "Of these, the runs added for the analysis of the shells (methods run: r²SCAN) used 4.3 vCPU-minutes.", "Of these, the runs added for the analysis of the Fermi level (methods run: r²SCAN) used 4.8 vCPU-minutes.", "A calculation may also rest on runs that weren't added for it."]}}